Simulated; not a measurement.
{"formula": "BaSn2S5", "space_group": "Pccn", "property": "relaxed structure and ground state", "method": {"name": "RPBE", "program": "dft", "in_general": "The crystal is relaxed with density functional theory in a plane-wave PAW code, using RPBE, a GGA functional, with spin. DFT starts from a learned potential's guess (PET-MAD or PET-OMat) where that lies near the starting structure, and from the starting structure too where the guess goes far. A few collinear magnetic orders are tried wherever a moment survives, and the relaxation keeps the starting symmetry unless such an order lowers it. All this is at 0 K, for perfectly ordered crystals, without zero-point energy, spin–orbit coupling, a Hubbard U or long-range dispersion forces."}, "structure": {"cell": {"a": 6.812, "b": 10.98, "c": 12.29}, "sites": [["Ba", "4c", 0.25, 0.25, 0.2044], ["Sn", "8e", 0.247, 0.5581, 0.4768], ["S", "4d", 0.25, 0.75, 0.3604], ["S", "8e", 0.0504, 0.5218, 0.6419], ["S", "8e", 0.07, 0.1295, 0.4316]], "relaxed_in": "RPBE", "starting_structure": "a measured one from the Crystallography Open Database", "before_relaxation": {"space_group": "Pccn", "cell": {"a": 6.674, "b": 10.607, "c": 11.394}, "sites": [["Ba", "4c", 0.25, 0.25, 0.198], ["Sn", "8e", 0.2465, 0.5596, 0.4728], ["S", "4d", 0.25, 0.75, 0.3455], ["S", "8e", 0.0501, 0.5292, 0.6492], ["S", "8e", 0.0702, 0.1349, 0.4349]]}}, "values": {"volume_Å3_per_atom": 28.73, "density_g_per_cm3": 3.87, "formation_energy_eV_per_atom": -0.791, "band_gap_eV": 1.63, "least_direct_gap_eV": 1.73, "magnetic_order": "none"}, "measured": ["Measured at an unlisted temperature: a = 6.674 Å, b = 10.607 Å and c = 11.394 Å (Luo et al., Inorganic Chemistry, 2012; COD 4331672). The relaxed volume is 14.0% larger. In the measured cell, the relaxed fractional coordinates put every atom within 0.17 Å of its measured place."], "notes_on_the_results": {"notes": ["Relaxed BaSn₂S₅: space group Pccn, 32 atoms in the primitive cell, 28.73 Å³ per atom, 3.87 g/cm³", "Neighbours: Ba has 10 S at 3.32 to 3.81 Å. Sn has 5 S at 2.46 to 2.65 Å [SnS₅ trigonal bipyramid]. S1 has 2 Sn at 2.55 Å (112° apart) and 2 Ba at 3.50 Å. S2 has 2 Sn at 2.46 and 2.65 Å (91° apart) and 2 Ba at 3.37 and 3.75 Å. S3 has 2 Sn at 2.47 and 2.59 Å (94° apart) and 2 Ba at 3.32 and 3.81 Å. The shortest Sn–Sn distance is 3.64 Å.", "Formation energy: −0.791 eV per atom, from bcc Ba (space group Im-3m), grey Sn (space group Fd-3m) and orthorhombic S₈ (space group Fddd).", "Magnetism: no moments survive from a start with parallel spins.", "Band gap (RPBE): 1.63 eV, indirect, from a point near k = (0.2, 0.33, 0.5) to Γ. The least direct gap is 1.73 eV, at a point near k = (0, 0, 0.17). Here k is in the reciprocal axes of the conventional cell."]}, "run_times": {"this_calculation": ["The learned potential PET-MAD, first guess at the structure, which DFT may not use (32 atoms): 12 s on 4 vCPUs (AMD EPYC).", "RPBE single point (32 atoms, 12 k-points, spin-polarised): 52 s on 4 vCPUs (Intel Xeon).", "RPBE single point (32 atoms, 54 k-points): 10 s on 16 vCPUs (AMD EPYC).", "RPBE relaxation (32 atoms, 12 k-points, 8 steps): 13 s on 16 vCPUs (AMD EPYC).", "RPBE single point with band energies, 3 runs (32 atoms, 12 k-points): from 8 s (bands at 14 k-points) to 17 s (bands at 40 k-points) on 16 vCPUs (AMD EPYC), summing to 37 s.", "Together these used 20 vCPU-minutes."]}}